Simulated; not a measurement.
{"formula": "Ba2Ti6O11N2", "space_group": "Cm", "property": "Raman spectrum", "method": {"name": "harmonic modes at Γ, from force constants, Born charges and Raman tensors by perturbation theory in r²SCAN, with Placzek's formula for a powder's areas at 532 nm and 300 K, off resonance", "program": "The DFT code, with our own scripts for the modes, their symmetries and their areas", "known_error": "In our tests on 40 insulators, half of 110 measured Raman lines were met within 1.4%, and nine in ten within 7%; the line of largest area was the one that is measured strongest in 8 of 10 crystals (whose spectra we took from memory), and no efficiency was set against a measured one."}, "notes": ["Strongest means of largest area. Widths aren't calculated, and a narrow line may stand taller.", "Only a few kinds of bond are examined in naming a mode's motion, so it may also stretch others.", "Stability away from Γ wasn't calculated.", "The remaining notes are on the crystal's structure and ground state.", "The gap in r²SCAN is typically 20 to 30% too narrow, by our tests."], "caution": "Some of these results are doubtful; see the notes after them.", "values": {"lines_allowed_by_symmetry": 60, "strongest_line_cm-1": 861, "strongest_line_percent_of_area": 8, "strongest_line_efficiency_1e-9_per_cm_per_sr": 470, "total_efficiency_1e-9_per_cm_per_sr": 5900, "lines": [{"frequency_cm-1": 75, "symmetry": "A′", "area_percent_of_strongest": 18, "kinetic_energy_and_motion": "Ba 95%"}, {"frequency_cm-1": 84, "symmetry": "A′", "area_percent_of_strongest": "<1", "kinetic_energy_and_motion": "Ba 80%"}, {"frequency_cm-1": 86, "symmetry": "A″", "area_percent_of_strongest": "<1", "kinetic_energy_and_motion": "Ba 92%"}, {"frequency_cm-1": 87, "symmetry": "A′", "area_percent_of_strongest": 5, "kinetic_energy_and_motion": "Ba 74%"}, {"frequency_cm-1": 113, "symmetry": "A″", "area_percent_of_strongest": 2, "kinetic_energy_and_motion": "Ba 61%, Ti 24%"}, {"frequency_cm-1": 121, "symmetry": "A′", "area_percent_of_strongest": 14, "kinetic_energy_and_motion": "Ba 61%, O 21%, Ti 15%"}, {"frequency_cm-1": 131, "symmetry": "A″", "area_percent_of_strongest": 62, "kinetic_energy_and_motion": "Ti 88%"}, {"frequency_cm-1": 139, "symmetry": "A″", "area_percent_of_strongest": 5, "kinetic_energy_and_motion": "Ti 94%"}, {"frequency_cm-1": 146, "symmetry": "A′", "area_percent_of_strongest": 19, "kinetic_energy_and_motion": "Ti 70%, O 22%"}, {"frequency_cm-1": 151, "symmetry": "A′", "area_percent_of_strongest": 9, "kinetic_energy_and_motion": "Ti 63%, O 31%"}, {"frequency_cm-1": 162, "symmetry": "A″", "area_percent_of_strongest": 12, "kinetic_energy_and_motion": "Ti 91%"}, {"frequency_cm-1": 166, "symmetry": "A′", "area_percent_of_strongest": 20, "kinetic_energy_and_motion": "Ti 48%, O 44%"}, {"frequency_cm-1": 187, "symmetry": "A″", "area_percent_of_strongest": 30, "kinetic_energy_and_motion": "Ti 78%, O 21%"}, {"frequency_cm-1": 212, "symmetry": "A″", "area_percent_of_strongest": 21, "kinetic_energy_and_motion": "Ti 61%, O 33%"}, {"frequency_cm-1": 215, "symmetry": "A′", "area_percent_of_strongest": 22, "kinetic_energy_and_motion": "Ti 57%, O 36%"}, {"frequency_cm-1": 225, "symmetry": "A′", "area_percent_of_strongest": 38, "kinetic_energy_and_motion": "Ti 66%, O 30%"}, {"frequency_cm-1": 233, "symmetry": "A″", "area_percent_of_strongest": 4, "kinetic_energy_and_motion": "O 81%, Ti 16%"}, {"frequency_cm-1": 235, "symmetry": "A′", "area_percent_of_strongest": 12, "kinetic_energy_and_motion": "O 76%, Ti 23%"}, {"frequency_cm-1": 242, "symmetry": "A″", "area_percent_of_strongest": 13, "kinetic_energy_and_motion": "O 79%, Ti 20%"}, {"frequency_cm-1": 252, "symmetry": "A″", "area_percent_of_strongest": 51, "kinetic_energy_and_motion": "O 73%, Ti 25%"}, {"frequency_cm-1": 255, "symmetry": "A′", "area_percent_of_strongest": 16, "kinetic_energy_and_motion": "O 61%, Ti 27%"}, {"frequency_cm-1": 267, "symmetry": "A′", "area_percent_of_strongest": 21, "kinetic_energy_and_motion": "Ti 54%, O 41%"}, {"frequency_cm-1": 279, "symmetry": "A″", "area_percent_of_strongest": 43, "kinetic_energy_and_motion": "O 83%, Ti 16%"}, {"frequency_cm-1": 284, "symmetry": "A′", "area_percent_of_strongest": 8, "kinetic_energy_and_motion": "O 68%, Ti 30%"}, {"frequency_cm-1": 286, "symmetry": "A″", "area_percent_of_strongest": 16, "kinetic_energy_and_motion": "O 75%, Ti 23%"}, {"frequency_cm-1": 292, "symmetry": "A′", "area_percent_of_strongest": 15, "kinetic_energy_and_motion": "O 51%, Ti 38%"}, {"frequency_cm-1": 296, "symmetry": "A′", "area_percent_of_strongest": 13, "kinetic_energy_and_motion": "Ti 50%, O 48%"}, {"frequency_cm-1": 304, "symmetry": "A′", "area_percent_of_strongest": 10, "kinetic_energy_and_motion": "O 46%, Ti 45%"}, {"frequency_cm-1": 306, "symmetry": "A″", "area_percent_of_strongest": 9, "kinetic_energy_and_motion": "O 93%"}, {"frequency_cm-1": 311, "symmetry": "A′", "area_percent_of_strongest": 16, "kinetic_energy_and_motion": "O 39%, N 36%, Ti 25%"}, {"frequency_cm-1": 311, "symmetry": "A″", "area_percent_of_strongest": 6, "kinetic_energy_and_motion": "O 95%"}, {"frequency_cm-1": 335, "symmetry": "A′", "area_percent_of_strongest": 32, "kinetic_energy_and_motion": "Ti 51%, O 48%"}, {"frequency_cm-1": 341, "symmetry": "A′", "area_percent_of_strongest": 15, "kinetic_energy_and_motion": "O 70%, Ti 26%"}, {"frequency_cm-1": 353, "symmetry": "A′", "area_percent_of_strongest": 8, "kinetic_energy_and_motion": "O 56%, Ti 27%, N 17%"}, {"frequency_cm-1": 372, "symmetry": "A′", "area_percent_of_strongest": 6, "kinetic_energy_and_motion": "O 87%"}, {"frequency_cm-1": 377, "symmetry": "A″", "area_percent_of_strongest": 3, "kinetic_energy_and_motion": "O 97%; stretches Ti–O"}, {"frequency_cm-1": 386, "symmetry": "A′", "area_percent_of_strongest": 16, "kinetic_energy_and_motion": "O 79%"}, {"frequency_cm-1": 403, "symmetry": "A′", "area_percent_of_strongest": 47, "kinetic_energy_and_motion": "O 70%, Ti 27%"}, {"frequency_cm-1": 413, "symmetry": "A″", "area_percent_of_strongest": 47, "kinetic_energy_and_motion": "O 85%; stretches Ti–O"}, {"frequency_cm-1": 420, "symmetry": "A′", "area_percent_of_strongest": 53, "kinetic_energy_and_motion": "Ti 54%, O 41%"}, {"frequency_cm-1": 428, "symmetry": "A′", "area_percent_of_strongest": 31, "kinetic_energy_and_motion": "O 83%"}, {"frequency_cm-1": 457, "symmetry": "A′", "area_percent_of_strongest": 16, "kinetic_energy_and_motion": "O 79%"}, {"frequency_cm-1": 460, "symmetry": "A′", "area_percent_of_strongest": 20, "kinetic_energy_and_motion": "O 81%"}, {"frequency_cm-1": 472, "symmetry": "A′", "area_percent_of_strongest": 18, "kinetic_energy_and_motion": "O 66%, Ti 30%; stretches Ti–O"}, {"frequency_cm-1": 474, "symmetry": "A″", "area_percent_of_strongest": 9, "kinetic_energy_and_motion": "N 56%, O 40%"}, {"frequency_cm-1": 496, "symmetry": "A′", "area_percent_of_strongest": 23, "kinetic_energy_and_motion": "O 64%, Ti 25%"}, {"frequency_cm-1": 515, "symmetry": "A′", "area_percent_of_strongest": 23, "kinetic_energy_and_motion": "O 52%, N 33%"}, {"frequency_cm-1": 518, "symmetry": "A″", "area_percent_of_strongest": 8, "kinetic_energy_and_motion": "O 75%, N 25%; stretches Ti–O"}, {"frequency_cm-1": 532, "symmetry": "A′", "area_percent_of_strongest": 8, "kinetic_energy_and_motion": "O 45%, Ti 31%, N 24%; stretches Ti–O"}, {"frequency_cm-1": 564, "symmetry": "A″", "area_percent_of_strongest": 17, "kinetic_energy_and_motion": "O 95%; stretches Ti–O"}, {"frequency_cm-1": 571, "symmetry": "A′", "area_percent_of_strongest": 82, "kinetic_energy_and_motion": "O 50%, N 32%, Ti 18%; stretches Ti–O"}, {"frequency_cm-1": 590, "symmetry": "A′", "area_percent_of_strongest": 31, "kinetic_energy_and_motion": "O 45%, N 44%"}, {"frequency_cm-1": 614, "symmetry": "A′", "area_percent_of_strongest": 9, "kinetic_energy_and_motion": "O 59%, Ti 27%; stretches Ti–O"}, {"frequency_cm-1": 633, "symmetry": "A″", "area_percent_of_strongest": 25, "kinetic_energy_and_motion": "N 83%, O 16%"}, {"frequency_cm-1": 659, "symmetry": "A′", "area_percent_of_strongest": 13, "kinetic_energy_and_motion": "O 50%, N 36%; stretches Ti–O"}, {"frequency_cm-1": 687, "symmetry": "A′", "area_percent_of_strongest": 12, "kinetic_energy_and_motion": "O 82%; stretches Ti–O"}, {"frequency_cm-1": 713, "symmetry": "A′", "area_percent_of_strongest": 29, "kinetic_energy_and_motion": "O 85%; stretches Ti–O"}, {"frequency_cm-1": 775, "symmetry": "A′", "area_percent_of_strongest": 4, "kinetic_energy_and_motion": "O 71%, Ti 16%; stretches Ti–O"}, {"frequency_cm-1": 794, "symmetry": "A′", "area_percent_of_strongest": 24, "kinetic_energy_and_motion": "O 76%, Ti 16%; stretches Ti–O"}, {"frequency_cm-1": 861, "symmetry": "A′", "area_percent_of_strongest": 100, "kinetic_energy_and_motion": "O 82%, Ti 17%; stretches Ti–O"}], "optical_modes_by_where_symmetry_allows_them": {"Raman and infrared": "40A′ + 20A″"}, "mean_electronic_permittivity": 5.78}, "structure": {"cell": {"a": 15.221, "b": 3.918, "c": 9.153, "beta": 98.54}, "sites": [["Ba", "2a", 0, 0, 0], ["Ba", "2a", 0.1007, 0, 0.5428], ["Ti", "2a", 0.3035, 0, 0.9874], ["Ti", "2a", 0.3852, 0, 0.3248], ["Ti", "2a", 0.4328, 0, 0.6761], ["Ti", "2a", 0.6764, 0, 0.8675], ["Ti", "2a", 0.7252, 0, 0.1939], ["Ti", "2a", 0.7892, 0, 0.532], ["O", "2a", 0.2544, 0, 0.1976], ["O", "2a", 0.3127, 0, 0.5251], ["O", "2a", 0.3874, 0, 0.8526], ["O", "2a", 0.427, 0, 0.1545], ["O", "2a", 0.4799, 0, 0.4708], ["O", "2a", 0.5491, 0, 0.7625], ["O", "2a", 0.6231, 0, 0.0645], ["O", "2a", 0.687, 0, 0.3836], ["O", "2a", 0.7191, 0, 0.6717], ["O", "2a", 0.8534, 0, 0.3375], ["O", "2a", 0.9146, 0, 0.6504], ["N", "2a", 0.19, 0, 0.8693], ["N", "2a", 0.79, 0, 0.0114]], "relaxed_in": "r²SCAN", "starting_structure": "a calculated one from the Materials Project"}, "ground_state": {"method": "r²SCAN", "program": "dft", "energy_above_hull_meV_per_atom": 17, "magnetic_order": "none"}, "notes_on_the_results": {"notes": ["The line at 571 cm⁻¹ is 82% as strong as the strongest, so a small error could make them change places.", "In the vibration at 861 cm⁻¹, with the largest move of an atom taken as 0.1 Å, the first-order changes of length include −0.10 to +0.12 Å for Ti–O (1.77 to 2.12 Å long, and changing most at 1.78), −0.01 to +0.03 Å for Ti–N (1.90 to 2.06 Å long, and changing most at 2.06) and −0.05 to +0.01 Å for Ba–O (2.70 to 3.13 Å long, and changing most at 2.75).", "For the three strongest lines, the sites with at least 15% of the kinetic energy are: O9 (25%), O3 (18%) and O6 (16%) in the A′ line at 861 cm⁻¹; O8 (25%) and N1 (24%) in the A′ line at 571 cm⁻¹; Ti3 (37%) and Ti4 (31%) in the A″ line at 131 cm⁻¹. An element's sites are numbered in the structure's order.", "With a least direct gap of only 2.23 eV in r²SCAN, the Raman strengths are rough, and in our test a gap of 1.2 eV gave ZnO the wrong strongest line. They grow fast as a gap narrows, so any error in the gap shows in them, and a laser of 2.33 eV that is near the real gap, or above it, gives other strengths, by resonance.", "Polar modes are given at their transverse frequencies, with only the Raman area that is scattered within about 15 cm⁻¹ of those. Their longitudinal and oblique waves scatter at other frequencies, up to 883 cm⁻¹, and are left out of the lines, the total and the shares."]}, "run_times": {"this_property": ["r²SCAN DFPT Γ-point phonons, permittivity and Born charges with their ground state (21 atoms, 60 k-points, further k-points of its own for the field's response): 3.6 min on 16 vCPUs (Intel Xeon).", "r²SCAN DFPT Raman tensors and χ⁽²⁾ with their ground state (21 atoms, 36 k-points, 135-point k-mesh for the density and further k-points of its own for the field's response): 17 min on 16 vCPUs (Intel Xeon).", "Together these used 5.6 vCPU-hours."]}}